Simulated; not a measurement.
{"formula": "Bi4NiS7", "space_group": "C2/m", "property": "effective masses", "method": {"name": "r²SCAN without spin–orbit coupling or phonons, as the bare bands' conductivity masses, averaged over each edge's carriers at 300 K", "program": "The DFT code and BoltzTraP2 26.3.1", "known_error": "We have no test on magnets, whose masses depend strongly on the functional."}, "notes": ["A carrier's mass is the harmonic mean over directions.", "The distance to the next band is the least at one k-point, among the states within 0.1 eV of the edge.", "The moments are held in their order, which a real crystal may have lost at 300 K. Another order, even of nearly the same energy, can halve or double a heavy mass.", "Values are capped at 50 mₑ. A heavier mass is only rough, and the interpolation's noise can make it far too light.", "The remaining notes are on the crystal's structure and ground state.", "Without spin–orbit coupling, the gap in r²SCAN of a compound of Pb, Bi or Po can be far wider than the real one, as it is in PbTe and Bi₂Te₃.", "With spin–orbit coupling a gap in r²SCAN is usually too narrow, so it needn't be nearer the real one than the gap without.", "r²SCAN can choose the wrong magnetic order, or give one to a crystal that really has none."], "caution": "Some of these results are doubtful; see the notes after them.", "values": {"electron_mass_mₑ": 1.8, "electron_masses_by_direction_mₑ": {"along a": 1.2, "along b": 1.2, "normal to the ab plane": "over 50"}, "electron_density_of_states_mass_mₑ": 4.3, "effective_density_of_conduction_states_at_300_K_per_cm3": 2.2e+20, "distance_to_the_next_conduction_band_of_its_spin_eV": 0.15, "hole_mass_mₑ": 1.5, "hole_masses_by_direction_mₑ": {"at 16° from [10−1]": 0.91, "along b": 2.1, "at 20° from [101]": 2.4}, "hole_density_of_states_mass_mₑ": 2.1, "effective_density_of_valence_states_at_300_K_per_cm3": 7.8e+19, "distance_to_the_next_valence_band_of_its_spin_eV": 0.14}, "structure": {"cell": {"a": 12.629, "b": 3.948, "c": 11.958, "beta": 104.12}, "sites": [["Bi", "4i", 0.12, 0, 0.4208], ["Bi", "4i", 0.3201, 0, 0.1583], ["Ni", "2a", 0, 0, 0], ["S", "2d", 0, 0.5, 0.5], ["S", "4i", 0.0289, 0, 0.8138], ["S", "4i", 0.2503, 0, 0.6388], ["S", "4i", 0.3594, 0, 0.9538]], "relaxed_in": "r²SCAN", "starting_structure": "a guess, made by putting other elements into another crystal's structure, and relaxing or resizing it with learned potentials"}, "ground_state": {"method": "r²SCAN", "program": "dft", "energy_above_hull_meV_per_atom": 28, "magnetic_order": "antiferromagnetic"}, "notes_on_the_results": {"notes": ["Spin–orbit coupling, which is left out, takes much of r²SCAN's gap, so the real masses may be far from these, and even several times lighter.", "Electrons: 1.23 mₑ along a, 1.23 along b and 97 normal to the ab plane, with a harmonic mean of 1.83. Their density-of-states mass, with all bands and valleys, is 4.30 mₑ. At the edge's own wavevector, the next band of its spin lies 0.37 eV higher. Among the states within 0.1 eV of the edge, that vertical distance falls to about 0.15 eV.", "The magnetic cell is twice as large as the crystal's primitive cell. That folds the bands, so the next band can be the same one, brought from another wavevector."]}, "run_times": {"this_property": ["r²SCAN single point with band energies, 7 runs (24 atoms, 80 k-points, spin-polarised): from 21 s (bands at 2 k-points) to 2.3 min (bands at 320 k-points) on 16 vCPUs (AMD EPYC), summing to 8.7 min.", "BoltzTraP2, band interpolation and Boltzmann transport (24 atoms, 14 bands, 516 irreducible k-points): 14 s on 4 vCPUs (Intel Xeon).", "Together these used 2.3 vCPU-hours."]}}